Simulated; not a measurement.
{"formula": "TmFe4Al8", "space_group": "I4/mmm", "property": "relaxed structure and formation energy", "method": {"name": "r²SCAN", "program": "our DFT code", "known_error": "On magnetic metals in our tests, it missed measured formation enthalpies by 0.08 eV per atom and volumes by 2% on average. Its competing phases and elements may have used one too. Put on one zero, their energies agreed within 0.13 meV per atom in nine of ten, but about one magnetic run in fifty ended in another state."}, "notes": ["A learned potential took the relaxation's first steps, and DFT finished it. No distortion of lower symmetry was looked for, except any that an order of spins or orbitals brings, so the crystal may be unstable against one.", "The hull is built from a list of measured and predicted phases of these elements, in the same method. Most of those were relaxed by a learned potential and then loosely by DFT, which in a few left the potential's cell as it was.", "The states at the Fermi level are averaged over about 0.1 eV.", "A label such as Al1 counts that element's sites, in the structure's order.", "Our list of phases has no other structure of this formula, so none was compared.", "Tm is calculated as trivalent, with its 4f electrons held in the core, so their moment and levels are left out. Its PAW file is pslibrary's, regenerated with an added f projector that was set by agreement with VASP.", "Holding 4f in the core leaves false steps in formation energy from one lanthanide to the next. The energy above the hull mostly cancels these steps. r²SCAN puts the magnetic metals Cr, Fe and Co too low in energy beside many of their compounds, so one that has been made can seem unstable, most of all where that element is among its competing phases. In our tests, the formation energies of CoSb, Co₂P, Zr₂Co, HfCo₂, FeGe, FeSi and Cr₃Si lay about 0.1 to 0.2 eV per atom above measured ones, but those of Pt's alloys with Cr or Fe (CrPt₃, FePt, FePt₃ and Fe₃Pt) lay about as far below. A frozen 4f shell overstates the lanthanides' contraction. In our r²SCAN tests against measured cells, insulators' volumes were typically 2% too large with Pr or Nd and 1 to 2% too small with Dy to Tm, against 0.5% too large with Y, La or Lu.", "r²SCAN can give a metal moments that are too large, or that the real one lacks, and can choose the wrong order."], "caution": "Some of these results are doubtful; see the notes after them.", "values": {"formation_energy_eV_per_atom": -0.383, "energy_above_hull_meV_per_atom": 0, "band_gap_eV": 0.0, "states_at_fermi_level_per_eV_per_atom": 0.46, "unenhanced_sommerfeld_coefficient_mJ_per_K2_per_mol_of_atoms": 1.08, "density_g_per_cm3": 5.38, "volume_Å3_per_atom": 14.44, "magnetic_order_without_4f_moments": "ferromagnetic", "kind_of_order_is_decided_in_this_method": false, "net_moment_without_4f_moments_μB_per_formula_unit": 6.93, "dimensions_of_bonding": 3, "is_polar": false, "nearest_neighbours_Å": {"Fe–Fe": 2.49, "Fe–Al": 2.51, "Tm–Al": 2.96}, "neighbours": {"Tm": "12 Al (4 at 2.96 and 8 at 3.15 Å) and 8 Fe at 3.31 Å", "Fe": "2 Fe at 2.49 Å, 8 Al (4 at 2.51 and 4 at 2.62 Å) and 2 Tm at 3.31 Å [icosahedron]", "Al1": "4 Fe at 2.62 Å, 9 Al (5 at 2.70 to 2.79 and 4 at 3.17 Å) and 1 Tm at 2.96 Å", "Al2": "4 Fe at 2.51 Å, 6 Al (2 at 2.70, 2 at 2.71 and 2 at 2.79 Å) and 2 Tm at 3.15 Å [distorted icosahedron]"}, "lowest_mixture_of_other_formulas": [{"formula": "TmFe3Al9", "space_group": "C2/m", "share_of_atoms": 0.5, "formation_energy_eV_per_atom": -0.344, "structure_is_by_analogy": true}, {"formula": "TmFe5Al7", "space_group": "Imm2", "share_of_atoms": 0.5, "formation_energy_eV_per_atom": -0.364, "structure_is_from": "the Materials Project"}], "energy_above_that_mixture_meV_per_atom": -28}, "structure": {"cell": {"a": 8.676, "c": 4.988}, "sites": [["Tm", "2a", 0, 0, 0], ["Fe", "8f", 0.25, 0.25, 0.25], ["Al", "8i", 0.3406, 0, 0], ["Al", "8j", 0.2788, 0.5, 0]], "relaxed_in": "r²SCAN", "before_relaxation": {"source": "a calculated one from the Materials Project", "space_group": "I4/mmm", "cell": {"a": 8.672, "c": 5.029}, "sites": [["Tm", "2a", 0, 0, 0], ["Fe", "8f", 0.25, 0.25, 0.25], ["Al", "8i", 0.3378, 0, 0], ["Al", "8j", 0.2806, 0.5, 0]]}}, "notes_on_the_results": {"notes": ["The formation energy is relative to hcp Tm (taken without spin, though weak 5d moments would lower it by about 25 meV per atom), ferromagnetic bcc Fe and fcc Al.", "The relaxed crystal is itself among the listed phases, one from the Materials Project, and the Materials Project or the COD lists a sample in its space group.", "The magnetic order is undecided, since the lowest states are too close to rank with confidence."]}, "run_times": {"relaxation_and_ground_state": ["The learned potential PET-OMat, first guess at the structure, which DFT may not use (13 atoms): 7 s on 4 vCPUs (AMD EPYC).", "Our DFT code, r²SCAN single point, 4 runs (13 atoms): from 9 s (256 k-points, light settings) to 21 s (256 k-points, spin-polarised, light settings) on 4 vCPUs (AMD EPYC), summing to 58 s.", "Our DFT code, r²SCAN single point, 10 runs (spin-polarised): from 8 s (13 atoms, 256 k-points, light settings) to 44 s (26 atoms, 128 k-points, light settings) on 16 vCPUs (AMD EPYC), summing to 3.4 min.", "Our DFT code, r²SCAN relaxation, 3 runs (spin-polarised): from 14 s (13 atoms, 180 k-points, 4 steps) to 76 s (26 atoms, 120 k-points, 6 steps) on 16 vCPUs (AMD EPYC), summing to 1.8 min.", "Our DFT code, r²SCAN single point, 4 runs (spin-polarised, light settings): from 15 s to 20 s (both of those: 26 atoms, 128 k-points) on 16 vCPUs (AMD EPYC), summing to 69 s.", "Our DFT code, r²SCAN single point with band energies (13 atoms, 500 k-points, bands at 140 k-points, spin-polarised): 23 s on 16 vCPUs (AMD EPYC).", "Together these used 1.9 vCPU-hours."]}}